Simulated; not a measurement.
{"title": "CH₃F breaking the Si–O back bond of (*O)₂SiF₂, on amorphous SiO₂ with 4.1 OH per nm² (after 1 HF), at site 1", "sort": "cleavage of a back bond", "process": "chemical etching, by neutral molecules or atoms in a vacuum, with no ions, light or solvent", "equation": "(*O)₂SiF₂ + CH₃F(g) → (*O)SiF₃ + *OCH₃", "notation": "A star marks an atom that is bound to the rest of the solid, a dot a dangling bond, and (g) one molecule or atom in the gas.", "surface": "amorphous SiO₂ with 4.1 OH per nm². On the reacting Si atom, F took the place of OH. The surface had already been through (*O)₃SiF + HF(g) → (*O)₂SiF₂ + *OH. Each earlier step gave the lowest such product that a search found, whatever its barrier. The values are those of this slab's site 1 alone, and a glass's other sites can differ widely, even with the same formula.", "molecules": ["CH₃F, fluoromethane"], "series": [{"series": "A molecule breaks one of a surface atom's bonds (the proton's relay: none; the surface: amorphous SiO₂ with 4.1 OH per nm²; the site: 1; the bond: to *O (a back bond); the atom's end groups: F₂; the atom's bonds to the solid: 2; the earlier steps: 1 × HF)", "what_changes": "the etchant", "here": "CH₃F"}, {"series": "A molecule breaks one of a surface atom's bonds (the etchant: CH₃F; the proton's relay: none; the atom's end groups: F₂; the atom's bonds to the solid: 2; the earlier steps: 1 × HF; the kind of bond: one to the solid)", "what_changes": "the surface and its site", "here": "amorphous SiO₂ with 4.1 OH per nm²; site 1; (*O)₂SiF₂; bond to *O (a back bond)"}, {"series": "A molecule breaks one of a surface atom's bonds (the etchant: CH₃F; the proton's relay: none; the surface: amorphous SiO₂ with 4.1 OH per nm²; the site: 1; the atom's end groups at first: F; the kind of bond: one to the solid; the earlier steps' gas: HF)", "what_changes": "the number of earlier steps on that atom", "here": "1, (*O)₂SiF₂, bond to *O (a back bond)"}], "method": {"slab": "The slab was cut from a glass that the learned potential PET-MAD-S 1.6 quenched from the melt, and that r²SCAN+rVV10 relaxed to zero stress. Its lower part is held, and the cut bonds there are capped with H or OH. That potential chose which silanols to condense, and annealed the top, and r²SCAN+rVV10 then chose among several forms. For this record DFT relaxed all but the 34 held atoms of the slab's 102 (Si₂₉H₁₂O₅₉F₂), in a periodic cell of 12.05 by 12.04 Å at 91° (1.45 nm²) that is 25 Å high. The cell's sides and the held atoms' places were set beforehand, with our DFT code, another plane-wave PAW code.", "dft": "Plane-wave PAW DFT in VASP 6.6.1, with a cutoff of 500 eV, the Γ point alone, Gaussian smearing of 0.01 eV and a dipole correction. Each gas is one molecule in a box, at the same cutoff. The PAW datasets are VASP's C_GW_new, F_GW_new, H_GW, O_GW_new and Si, whose projectors are applied in real space on slabs. Structures were converged on r²SCAN+rVV10's own forces, to 0.03 eV/Å unless a doubt says otherwise, by our optimiser, in which a learned potential only chooses the next point. Each energy is then a single point from a fresh start, with its total moment held at a whole number. Where a closed shell on a slab had orbitals that polarise easily, or a narrow gap, a start with opposed moments was tried too, and a triplet if that won, if the gap was narrow or, in r²SCAN+rVV10, if one atom had filled and empty levels close together. A molecule with a small gap was tried at other total moments. Other methods began from r²SCAN+rVV10's moments, and on a slab kept an open shell's total. The lowest state is given, and that search can miss a lower one. The values in HSE06-D3(BJ), rev-vdW-DF2 and RPBE are such single points on r²SCAN+rVV10's structures, and not those methods' own minima or saddles. RPBE has no dispersion term, so can put a state that dispersion binds, as it does a large adsorbed molecule, far too high. Short launches in RPBE start each run, seed its spins, and print the charges of r²SCAN+rVV10's orbitals, which they then hold still. Their energies and forces, of which VASP can warn, aren't used. HSE06's exact exchange is on VASP's coarser grid (PRECFOCK = Fast), which by an estimate puts about 1% of such cases off by 0.02 to 0.05 eV, or over 10% of a small value.", "search": "Paths were searched with the potential PET-MAD (PET-MAD-S 1.6, learned from r²SCAN without spin), with D3(BJ) added. From 2 choices of reacting atoms it relaxed 164 poses with the bonds half made, tried to climb from 15 of them to saddles, and drove the bonds from 16 other starts, and found 26 paths, repeats included. 5 of the lowest paths were then tried in DFT. The record gives one that runs downhill from the gas if there is one, and otherwise the lowest, preferring those without side reactions. Each saddle has a negative curvature in DFT, and was followed down on both sides. A lower path, or another reaction altogether, may exist. Any barrier between the gas and the path's start wasn't searched for in DFT. Beside those counts, a second search from 29 new starts, with another learned potential, offered DFT two further paths. The path that is given came from it. The lowest product was also sought by a second search, from new starts.", "clusters": "A value “on a cluster” is the slab's in HSE06-D3(BJ), plus the named method's less HSE06-D3(BJ)'s on CH7F3O2Si2, which is cut from each structure around the reacting atoms, with H on its 4 cut bonds. A gas is its own cluster. Those runs are PySCF's, all-electron and scalar-relativistic (X2C), with density fitting and no counterpoise correction. The functionals are in x2c-TZVPPall with added diffuse functions, and the VV10 and rVV10 terms are evaluated on densities that were converged without them. CCSD(T) is on restricted Hartree–Fock orbitals in x2c-TZVPPall, with a frozen core, and without the empty natural orbitals that MP2 and HSE06 hardly fill. MP2 adds those orbitals and the step to x2c-QZVPPall with diffuse functions, without extrapolating. Whatever the cluster leaves out, such as most of a molecule's binding by dispersion, stays the hybrid's. As a test of the cut, the change from r²SCAN+rVV10 to HSE06-D3(BJ) in the barrier differs by 0.06 eV between cluster and slab, or 2% of that value. In six steps of deposition, ωB97M-V's values on a cluster lay a mean 0.07 eV (6%) from its values on the whole slab in our DFT code, mostly binding more, and 0.19 eV (25%) for one adsorption.", "zero_point_terms": "They are harmonic, from the vibrations of 11 atoms at and around the reacting bonds, with all the others held. DFT's are from central differences of 0.03 Å, which soften the turning of an X–H, so that a free H₂'s or HF's reads up to about 200i cm⁻¹. "}, "known_errors": ["Where 17 saddles from the same search were set against experiments, mostly for small molecules on silicon and metals, r²SCAN+rVV10's energy from the gas was off by 0.38 eV on average (70% of their mean size), and too low in 16. Against seven measured activation energies of eliminations from silanes, halodisilanes and germanes in the gas, r²SCAN+rVV10 with zero-point terms was off by 0.18 eV on average (8%), and missed our mark on the changes between like reactions (0.28 eV off, or about 100% of their mean size). On those molecules ωB97M-V (7%) and CCSD(T) (5%) met our marks. The highest step of one atom's removal didn't predict the measured activation energies of eight whole etches of Si and SiO₂, and missed our mark. Three of those, all by halogens or their atoms, had a stage for which no path to a stable product was found, and the other five were off by 0.8 eV on average (about 80%). These checks, and any counts of repeated searches, are from calculations in our DFT code, another code. The quickest 26 of 28 steps that were searched afresh in both codes had the same sort of outcome, though in one a search found only a part of the path. Their r²SCAN+rVV10 barriers and other energies differed by a mean 0.018 eV (under 2%), and by at most 0.05 eV but for two reaction energies (0.13 and 0.28 eV), whose searches probably found different products. The other 2 weren't compared.", "In a random 44 steps with a whole barrier, a harder search from another seed moved that by a mean 0.04 eV (3%), and lowered no highest saddle by over 0.05 eV, but in two it found only a barrier 0.3 or 0.5 eV (5 or 48%) higher. Of eight with a partial or stray path, it lowered one by 1.05 eV (75% of those barriers' mean). Of 11 with no barrier, it gave a saddle in one. ", "Energies are electronic ones, extrapolated to no smearing, with no zero-point, thermal or entropy terms and no spin–orbit coupling. They hold for this slab and coverage, and the slab's size wasn't varied for this case.", "A surface that earlier steps prepared may not be in its lowest form. "], "doubts": ["This is one patch of 1.5 nm² of one glass, whose sites differ from each other and from other patches'. It has strained small rings, and hollows about 5 Å deep."], "reacting_bonds": {"mechanism_searched": "The reacting Si atom gains F, and the O atom from which it parts gains CH₃.", "site_and_mechanism": "directly", "bonds_to_form": ["Si74–F107", "O77–C103"], "bonds_to_break": ["F107–C103", "Si74–O77"]}, "outcome": "One saddle was found on the path.", "values": [{"quantity": "barrier", "definition": "The energy of the saddle less that of the adsorbed complex. The path itself starts 0.12 eV above the latter, and no barrier between those two was calculated.", "eV": {"r²SCAN+rVV10": 2.3, "CCSD(T) on a cluster": 2.61, "HSE06-D3(BJ)": 2.56, "rev-vdW-DF2": 2.2, "RPBE": 2.57, "ωB97M-V on a cluster": 2.47}, "agreement": "The slab's 3 methods with dispersion span 0.36 eV, or 16% of r²SCAN+rVV10's value.", "zero_point_term_to_add_eV": {"r²SCAN+rVV10": -0.05}}, {"quantity": "saddle's energy from the gas", "definition": "The energy of the saddle less that of the reactants apart. It's negative where the saddle lies below the gas's level.", "eV": {"r²SCAN+rVV10": 1.89, "CCSD(T) on a cluster": 2.25, "HSE06-D3(BJ)": 2.2, "rev-vdW-DF2": 1.85, "RPBE": 2.63, "ωB97M-V on a cluster": 2.1}, "agreement": "The slab's 3 methods with dispersion agree on the sign, and span 0.35 eV, or 19% of r²SCAN+rVV10's value. RPBE, without dispersion, has the same sign as r²SCAN+rVV10.", "zero_point_term_to_add_eV": {"r²SCAN+rVV10": -0.01}}, {"quantity": "reverse barrier", "definition": "The energy of the saddle less that of the path's end.", "eV": {"r²SCAN+rVV10": 2.38, "CCSD(T) on a cluster": 2.7, "HSE06-D3(BJ)": 2.6, "rev-vdW-DF2": 2.3, "RPBE": 2.74, "ωB97M-V on a cluster": 2.53}, "agreement": "The slab's 3 methods with dispersion span 0.30 eV, or 13% of r²SCAN+rVV10's value.", "zero_point_term_to_add_eV": {"r²SCAN+rVV10": -0.07}}, {"quantity": "largest rise", "definition": "Each method's own largest rise from one state to a later one, between the reactants and the products, among the states that it calculated. In r²SCAN+rVV10 it's from the adsorbed complex to the saddle.", "eV": {"r²SCAN+rVV10": 2.3, "CCSD(T) on a cluster": 2.61, "HSE06-D3(BJ)": 2.56, "rev-vdW-DF2": 2.2, "RPBE": 2.63, "ωB97M-V on a cluster": 2.47}, "agreement": "The slab's 3 methods with dispersion span 0.36 eV, or 16% of r²SCAN+rVV10's value.", "zero_point_term_to_add_eV": {"r²SCAN+rVV10": -0.05}}, {"quantity": "adsorption energy", "definition": "The energy of the adsorbed complex less that of the reactants apart. It's negative where the gas binds, before it reacts. Only places near the reacting sites were searched.", "eV": {"r²SCAN+rVV10": -0.42, "CCSD(T) on a cluster": -0.36, "HSE06-D3(BJ)": -0.36, "rev-vdW-DF2": -0.35, "RPBE": 0.06, "ωB97M-V on a cluster": -0.37}, "agreement": "The slab's 3 methods with dispersion agree on the sign, and span 0.07 eV, or 17% of r²SCAN+rVV10's value. RPBE, without dispersion, has the opposite sign to r²SCAN+rVV10.", "zero_point_term_to_add_eV": {"r²SCAN+rVV10": 0.04}}, {"quantity": "reaction energy", "definition": "The energy of the path's end less that of the reactants apart. It's negative where the step releases energy. The product is the minimum in which this path ends, and may not be the lowest.", "eV": {"r²SCAN+rVV10": -0.49, "CCSD(T) on a cluster": -0.45, "HSE06-D3(BJ)": -0.4, "rev-vdW-DF2": -0.45, "RPBE": -0.11, "ωB97M-V on a cluster": -0.43}, "agreement": "The slab's 3 methods with dispersion agree on the sign, and span 0.09 eV, or 18% of r²SCAN+rVV10's value. RPBE, without dispersion, has the same sign as r²SCAN+rVV10.", "zero_point_term_to_add_eV": {"r²SCAN+rVV10": 0.05}}, {"quantity": "reaction energy to the lowest product found", "definition": "The same equation's energy, to the lowest product of a separate search over sites and conformers, which a learned potential proposed and DFT relaxed. No path to that product was calculated. This case's series take this value. Its route or site: directly. In it Si74 is bonded to F101, F100, F107 and O77; O78 is bonded to C103 and Si71; C103 is bonded to H104, H106, H105 and O78; F107 is bonded to Si74.", "eV": {"r²SCAN+rVV10": -0.65, "HSE06-D3(BJ)": -0.59, "rev-vdW-DF2": -0.61, "RPBE": -0.12}, "agreement": "The slab's 3 methods with dispersion agree on the sign, and span 0.06 eV, or 9% of r²SCAN+rVV10's value. RPBE, without dispersion, has the same sign as r²SCAN+rVV10."}], "rate_constants": {"about": "log₁₀ of rates in s⁻¹ over one saddle at one site, by harmonic transition-state theory. Each takes its method's energies, and r²SCAN+rVV10's quantum vibrations of the atoms that the zero-point terms cover, with those under 50 cm⁻¹ raised to that. The spread is that of the methods with dispersion. It isn't the whole error, since tunnelling, other paths, anharmonic motion and the other atoms' entropy are left out. None is given where a barrier is too low for the theory, or from a molecule that the method binds by under 3kT. They haven't been checked against measurements, and aren't rates of growth or etching.", "tables": [{"of": "From the gas over the saddle. It's for a free site and an ideal gas at 1 Torr, and holds while adsorbed molecules mostly desorb again. None is given where they would mostly fill the site.", "rates": [{"celsius": 25, "log10_per_second": {"r²SCAN+rVV10": -30.5, "CCSD(T) on a cluster": -36.6, "HSE06-D3(BJ)": -35.7, "rev-vdW-DF2": -29.8, "RPBE": -43.0, "ωB97M-V on a cluster": -34.1}, "spread_in_decades": 6.8}, {"celsius": 250, "log10_per_second": {"r²SCAN+rVV10": -16.7, "CCSD(T) on a cluster": -20.2, "HSE06-D3(BJ)": -19.7, "rev-vdW-DF2": -16.3, "RPBE": -23.8, "ωB97M-V on a cluster": -18.7}, "spread_in_decades": 3.9}, {"celsius": 600, "log10_per_second": {"r²SCAN+rVV10": -9.1, "CCSD(T) on a cluster": -11.2, "HSE06-D3(BJ)": -10.9, "rev-vdW-DF2": -8.9, "RPBE": -13.4, "ωB97M-V on a cluster": -10.3}, "spread_in_decades": 2.3}]}, {"of": "From the adsorbed complex over the saddle. The molecule can desorb instead, so this doesn't rank gases by how readily they react.", "rates": [{"celsius": 25, "log10_per_second": {"r²SCAN+rVV10": -26.6, "CCSD(T) on a cluster": -31.8, "HSE06-D3(BJ)": -31.0, "rev-vdW-DF2": -24.8, "RPBE": null, "ωB97M-V on a cluster": -29.4}, "spread_in_decades": 7.0}, {"celsius": 250, "log10_per_second": {"r²SCAN+rVV10": -10.4, "CCSD(T) on a cluster": -13.3, "HSE06-D3(BJ)": -12.8, "rev-vdW-DF2": -9.3, "RPBE": null, "ωB97M-V on a cluster": -11.9}, "spread_in_decades": 4.0}, {"celsius": 600, "log10_per_second": {"r²SCAN+rVV10": -1.6, "CCSD(T) on a cluster": -3.4, "HSE06-D3(BJ)": -3.1, "rev-vdW-DF2": -1.0, "RPBE": null, "ωB97M-V on a cluster": -2.6}, "spread_in_decades": 2.4}]}, {"of": "Backwards from the path's end over the saddle.", "rates": [{"celsius": 25, "log10_per_second": {"r²SCAN+rVV10": -27.3, "CCSD(T) on a cluster": -32.7, "HSE06-D3(BJ)": -31.0, "rev-vdW-DF2": -25.9, "RPBE": -33.4, "ωB97M-V on a cluster": -29.9}, "spread_in_decades": 6.8}, {"celsius": 250, "log10_per_second": {"r²SCAN+rVV10": -10.5, "CCSD(T) on a cluster": -13.6, "HSE06-D3(BJ)": -12.6, "rev-vdW-DF2": -9.7, "RPBE": -13.9, "ωB97M-V on a cluster": -12.0}, "spread_in_decades": 3.9}, {"celsius": 600, "log10_per_second": {"r²SCAN+rVV10": -1.5, "CCSD(T) on a cluster": -3.3, "HSE06-D3(BJ)": -2.7, "rev-vdW-DF2": -1.0, "RPBE": -3.5, "ωB97M-V on a cluster": -2.4}, "spread_in_decades": 2.3}]}]}, "states": {"about": "All of these are r²SCAN+rVV10's, unless a key names another method. An atom's number is its place in the cell, and a bonded neighbour is any atom within about 1.3 times the sum of the covalent radii, which at a saddle can be a mere contact. Energies count from the surface before the step, with any arriving gas far away. An imaginary wavenumber is from DFT's curvature along a direction that the optimiser's model gave, so its size is roughly a lower limit. Stiff vibrations are the harmonic ones above 1300 cm⁻¹, of the atoms around the reacting bonds alone. A slab's gap and edges are those of the whole thin slab at its k-points, surface states and underside included, so they aren't the material's own. Where a molecule has no bound empty level, its LUMO is a state of its box. The dipole is the whole cell's, and is positive where its positive end is on top. Bader's charges are from VASP's smooth valence density, in basins that critic2 found, and in tests lay up to 0.23 e from those of our DFT code (about 6% of Si's, and 10% of H's). ", "in_order": [{"state": "the surface before the step", "is": "a minimum", "lengths_Å": {"Si74–O77": 1.61}, "bonded_neighbours_Å": {"Si74": "F100 1.57, F101 1.58, O78 1.60, O77 1.61", "O77": "Si74 1.61, Si69 1.62"}, "bader_charges_e": {"Si74": 3.27, "O77": -1.62}, "gap_eV": {"r²SCAN+rVV10": 6.33, "HSE06-D3(BJ)": 7.42}, "band_edges_from_the_vacuum_eV": {"r²SCAN+rVV10": {"highest_filled": -8.03, "lowest_empty": -1.7}, "HSE06-D3(BJ)": {"highest_filled": -8.96, "lowest_empty": -1.54}}, "dipole_e_Å": -0.29, "angles_deg": {"Si74–O77–Si69": 133}}, {"state": "the arriving gas", "is": "a molecule of CH₃F", "lengths_Å": {"F107–C103": 1.39}, "stiff_vibrations_per_cm": [1467, 1481, 1483, 3018, 3108, 3110], "bonded_neighbours_Å": {"C103": "H106 1.09, H104 1.09, H105 1.09, F107 1.39", "F107": "C103 1.39"}, "bader_charges_e": {"C103": 0.56, "F107": -0.67}, "homo_lumo_gap_eV": {"r²SCAN+rVV10": 8.3, "HSE06-D3(BJ)": 9.04}}, {"state": "the adsorbed complex", "is": "a minimum off the path, the lowest that was found with the gas whole, which may lie at another site", "energy_eV": -0.42, "lengths_Å": {"F107–C103": 1.41, "F107–H93": 2.05, "F107–Si71": 3.17}, "stiff_vibrations_per_cm": [1464, 1473, 1476, 3040, 3141, 3146], "bonded_neighbours_Å": {"Si71": "O65 1.61, O92 1.62, O78 1.62, O66 1.64", "H93": "O92 0.96", "C103": "H105 1.09, H106 1.09, H104 1.09, F107 1.41", "F107": "C103 1.41"}, "bader_charges_e": {"Si71": 3.25, "H93": 0.67, "C103": 0.52, "F107": -0.68, "sum over the atoms from the gas": 0.0}, "gap_eV": {"r²SCAN+rVV10": 6.39, "HSE06-D3(BJ)": 7.51}, "dipole_e_Å": -0.34}, {"state": "the path's start", "is": "a minimum", "energy_eV": -0.29, "lengths_Å": {"Si74–F107": 3.82, "O77–C103": 3.52, "F107–C103": 1.4, "Si74–O77": 1.61}}, {"state": "the saddle", "is": "a saddle", "energy_eV": 1.89, "lengths_Å": {"Si74–F107": 1.72, "O77–C103": 2.2, "F107–C103": 2.11, "Si74–O77": 1.71}, "angles_deg": {"C103–F107–Si74": 109, "O77–Si74–F107": 83, "F107–C103–O77": 63, "Si74–O77–C103": 105}, "imaginary_wavenumber_per_cm": 450, "stiff_vibrations_per_cm": [1432, 1446, 3074, 3261, 3292], "bonded_neighbours_Å": {"Si74": "F100 1.59, F101 1.64, F107 1.72, O78 1.70, O77 1.71", "O77": "Si69 1.64, Si74 1.71", "C103": "H106 1.08, H104 1.08, H105 1.09", "F107": "Si74 1.72"}, "bader_charges_e": {"Si74": 3.29, "O77": -1.51, "C103": 0.06, "F107": -0.77, "sum over the atoms from the gas": -0.1}, "gap_eV": {"r²SCAN+rVV10": 3.0, "HSE06-D3(BJ)": 4.27}, "dipole_e_Å": -0.27}, {"state": "the path's end", "is": "a minimum", "energy_eV": -0.49, "lengths_Å": {"Si74–F107": 1.58, "O77–C103": 1.44, "F107–C103": 3.2, "Si74–O77": 2.98}, "stiff_vibrations_per_cm": [1472, 1476, 1489, 3019, 3096, 3138], "bonded_neighbours_Å": {"Si74": "F100 1.56, F107 1.58, F101 1.58, O78 1.59", "O77": "C103 1.44, Si69 1.62", "C103": "H105 1.09, H104 1.09, H106 1.09, O77 1.44", "F107": "Si74 1.58"}, "bader_charges_e": {"Si74": 3.29, "O77": -1.39, "C103": 0.47, "F107": -0.84, "sum over the atoms from the gas": -0.24}, "gap_eV": {"r²SCAN+rVV10": 5.93, "HSE06-D3(BJ)": 6.96}, "dipole_e_Å": -0.24}]}, "structures": {"about": "Positions in Å of the reacting groups and the atoms that hold them, with the vacuum along +z. The minima and saddles are r²SCAN+rVV10's. The slab is periodic in its plane, so two bonded atoms may be printed a cell apart.", "the path's start": "Si69 6.31 -0.98 14.38; Si74 8.02 0.66 16.13; O77 6.85 0.39 15.05; O78 9.46 0.26 15.59; F100 7.73 -0.16 17.44; F101 7.99 2.18 16.54; C103 4.34 2.85 15.25; H104 4.00 2.03 15.88; H105 4.67 2.49 14.28; H106 3.55 3.60 15.13; F107 5.43 3.46 15.88", "the saddle": "Si69 6.32 -0.98 14.40; Si74 7.95 1.05 16.03; O77 6.68 0.49 15.05; O78 9.04 0.01 15.25; F100 7.94 0.36 17.46; F101 9.04 2.28 15.99; C103 5.01 1.87 15.42; H104 4.52 0.91 15.40; H105 5.31 2.34 14.49; H106 4.81 2.50 16.27; F107 6.80 2.25 16.46", "the path's end": "Si69 6.30 -0.88 14.41; Si74 8.92 0.79 16.93; O77 6.63 0.57 15.04; O78 9.49 0.18 15.57; F100 7.84 -0.13 17.59; F101 10.11 0.92 17.97; C103 5.57 1.49 15.35; H104 4.95 1.68 14.48; H105 6.03 2.42 15.66; H106 4.96 1.09 16.17; F107 8.35 2.25 16.77"}, "run_times": ["search for the lowest product with the learned potential PET-MAD and D3(BJ), 2 runs (102 to 107 atoms): 582 to 700 s each on 16 vCPUs (AMD EPYC).", "relaxations with the learned potential PET-MAD and D3(BJ) (102 atoms): 377 s on 8 vCPUs (AMD EPYC).", "search for the step's paths with the learned potential PET-MAD and D3(BJ) (107 atoms): 4,302 s on 16 vCPUs (AMD EPYC).", "starts for a second search with the learned potential PET-MAD and D3(BJ) (107 atoms): 422 s on 8 vCPUs (AMD EPYC).", "searches for saddles and their ends with a learned potential, and not DFT (107 atoms): 60 s on one shared H100.", "single points on a second search's paths with the learned potential PET-MAD and D3(BJ) (107 atoms): 130 s on 4 vCPUs (AMD EPYC).", "first guesses at the step's saddles with the learned potential PET-MAD and D3(BJ) (107 atoms): 623 s on 16 vCPUs (AMD EPYC).", "relaxations with a learned potential, and not DFT (107 atoms): 50 s on one shared H100.", "checks of the proposed structures with the learned potential PET-MAD and D3(BJ) (107 atoms): 29 s on 8 vCPUs (Intel Xeon).", "single points of a molecule or a capped cluster in HSE06-D3(BJ), ωB97M-V, r²SCAN+rVV10, in a triple-zeta basis, in PySCF, 5 runs (5 to 15 atoms): 17 to 109 s each on 8 vCPUs (AMD EPYC, Intel Xeon).", "CCSD(T) of a molecule or a capped cluster in a triple-zeta basis, with MP2 in a quadruple-zeta one, in PySCF, 2 runs (5 to 10 atoms): 13 to 88 s each on 8 vCPUs (AMD EPYC, Intel Xeon).", "CCSD(T) of a molecule or a capped cluster in a triple-zeta basis, with MP2 in a quadruple-zeta one, in PySCF, 3 runs (15 atoms): 357 to 670 s each on 16 vCPUs (AMD EPYC, Intel Xeon)."]}